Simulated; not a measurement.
{"formula": "EuCmV2O8", "space_group": "I-4m2", "property": "relaxed structure and formation energy", "method": {"name": "r²SCAN", "program": "dft", "known_error": "On compounds of Pa to Cm in our tests, with or without rVV10, it missed over 50 measured formation enthalpies by 0.07 to 0.08 eV per atom and 147 volumes by 2.2% on average."}, "notes": ["DFT took every step of the relaxation. No distortion of lower symmetry was looked for, except any that an order of spins or orbitals brings, so the crystal may be unstable against one.", "The hull is built from a list of measured and predicted phases of these elements, in the same method. Most of those were relaxed by a learned potential and then loosely by DFT, which in a few left the potential's cell as it was.", "In our tests the cohesive energies of 22 transition metals missed by 0.4 eV per atom on average, and a compound carries its elements' errors in proportion.", "In our tests the cohesive energies of Th to Cm missed by up to 1 eV per atom.", "The density takes Cm's mass number as 247.", "A label such as V1 counts that element's sites, in the structure's order.", "Our list of phases has no other structure of this formula, so none was compared.", "Nearly all the compounds of Cm from which the hull is built are copies of like elements' compounds, so a missing competing phase is likelier than usual.", "r²SCAN puts Eu's filled 4f levels too high, which narrows the gap of a compound of divalent Eu or closes it, and its volume can be 5% too small. It also binds trivalent Eu too weakly, by about 0.6 eV for each Eu atom beyond its usual error, in our test against measurement.", "Curium has no stable isotope, so this crystal is radioactive.", "Its gap is called direct or indirect in the zone of the magnetic cell, which is twice as large as the crystal's primitive cell and folds its bands.", "Beside the open 4f shell of trivalent Ce, Eu or Yb, the gap in r²SCAN usually opens at the 4f levels, and was 4 to 8 times too narrow in our tests on five oxides.", "r²SCAN can choose the wrong magnetic order, or give one to a crystal that really has none."], "caution": "Some of these results are doubtful; see the notes after them.", "structure": {"cell": {"a": 7.276, "c": 6.392}, "sites": [["Eu", "2a", 0, 0, 0], ["Cm", "2c", 0, 0.5, 0.25], ["V", "2b", 0, 0, 0.5], ["V", "2d", 0, 0.5, 0.75], ["O", "8i", 0.1812, 0, 0.6702], ["O", "8i", 0.3183, 0, 0.0804]], "relaxed_in": "r²SCAN", "before_relaxation": {"source": "a guess, made by putting other elements into another crystal's structure, with its cell estimated from like compounds, by learned potentials and a fit to DFT's volumes", "space_group": "I-4m2", "cell": {"a": 7.28, "c": 6.385}, "sites": [["Eu", "2a", 0, 0, 0], ["Cm", "2c", 0, 0.5, 0.25], ["V", "2b", 0, 0, 0.5], ["V", "2d", 0, 0.5, 0.75], ["O", "8i", 0.1834, 0, 0.6712], ["O", "8i", 0.3179, 0, 0.0773]]}}, "values": {"formation_energy_eV_per_atom": -3.072, "energy_above_hull_meV_per_atom": 4, "cohesive_energy_eV_per_atom": 6.24, "band_gap_eV": 0.2, "gap_is_direct": false, "least_direct_gap_eV": 0.22, "density_g_per_cm3": 6.17, "volume_Å3_per_atom": 14.1, "magnetic_order": "antiferromagnetic", "kind_of_order_is_decided_in_this_method": true, "net_moment_μB_per_formula_unit": 0.0, "dimensions_of_bonding": 3, "is_polar": false, "nearest_neighbours_Å": {"V–O": 1.71, "Eu–O": 2.37, "Cm–O": 2.38}, "neighbours": {"Eu": "8 O (4 at 2.37 and 4 at 2.49 Å) [distorted EuO₈ triangular dodecahedron]", "Cm": "8 O (4 at 2.38 and 4 at 2.49 Å) [distorted CmO₈ triangular dodecahedron]", "V1": "4 O at 1.71 Å [VO₄ tetrahedron, angles 101 to 114°]", "V2": "4 O at 1.71 Å [VO₄ tetrahedron, angles 101 to 114°]", "O1": "1 V at 1.71 Å, 1 Cm at 2.38 Å and 1 Eu at 2.49 Å", "O2": "1 V at 1.71 Å, 1 Eu at 2.37 Å and 1 Cm at 2.49 Å"}, "shortest_distances_of_other_pairs_Å": {"Eu–V": 3.2, "Cm–V": 3.2, "Eu–Cm": 3.97, "V–V": 3.97}, "lowest_mixture_of_other_formulas": [{"formula": "Eu3CmV4O16", "space_group": "C222", "share_of_atoms": 0.5, "formation_energy_eV_per_atom": -3.028, "structure_is_by_analogy": true}, {"formula": "EuCm3V4O16", "space_group": "C222", "share_of_atoms": 0.5, "formation_energy_eV_per_atom": -3.124, "structure_is_by_analogy": true}], "energy_above_that_mixture_meV_per_atom": 4}, "notes_on_the_results": {"notes": ["Through its 8 O, Eu shares edges with 4 Cm and 2 V, and corners with 4 V. Through its 8 O, Cm shares edges with 4 Eu and 2 V, and corners with 4 V. Through its 4 O, V1 shares edges with 2 Eu, and corners with 4 Cm. Through its 4 O, V2 shares edges with 2 Cm, and corners with 4 Eu.", "The formation energy is relative to distorted bcc Eu (antiferromagnetic in r²SCAN), antiferromagnetic distorted double hcp Cm, bcc V and O₂ molecules.", "The relaxed crystal is itself among the listed phases, one built by analogy with a form of GdYV₂O₈.", "Its Eu has a moment of about 6 μB, which marks it as trivalent, or nearly so. The real trivalent ion has no moment in its ground state, since its orbital moment, which is left out here, cancels its spin. r²SCAN also puts its one empty majority-spin 4f level at or just above the Fermi level, which closes any real gap or makes it far too narrow.", "In its magnetic order, a distortion strains the crystal by up to 0.3% and shifts atoms by up to 0.03 Å, which is averaged out in the structure that is given. Before that averaging, Eu has 8 O at 2.35 to 2.50 Å.", "Its bands and formation energy have no values with spin–orbit coupling, since the run with it ended with other moments than the run without, which may or may not be the coupling's doing. In r²SCAN their gaps are none with it and 0.18 eV without it, on their own k-mesh."]}, "run_times": {"relaxation_and_ground_state": ["r²SCAN single point, 7 runs (spin-polarised): from 25 s (12 atoms, 4×4×4 k-mesh) to 4.8 min (24 atoms, 48 k-points, light settings) on 4 vCPUs, summing to 12 min.", "r²SCAN single point, 6 runs (24 atoms, spin-polarised): from 1.7 min (64 k-points, light settings) to 25 min (108 k-points) on 16 vCPUs (Intel Xeon), summing to 70 min.", "r²SCAN single point (24 atoms, 256 k-points, spin-polarised): 6.4 min on 32 vCPUs (AMD EPYC).", "r²SCAN relaxation, 4 runs (spin-polarised): from 1.9 min (12 atoms, 6×6×6 k-mesh, 5 steps) to 16 min (24 atoms, 48 k-points, 6 steps) on 16 vCPUs (Intel Xeon), summing to 35 min.", "r²SCAN relaxation (24 atoms, 256 k-points, spin-polarised, 7 steps): 24 min on 32 vCPUs (AMD EPYC).", "r²SCAN single point with band energies, 3 runs (24 atoms, spin-polarised): from 4.9 min (32 k-points, bands at 16 k-points) to 25 min (108 k-points, bands at 50 k-points) on 16 vCPUs (Intel Xeon), summing to 47 min.", "r²SCAN single point with band energies, with its SCF unconverged (24 atoms, 32 k-points, bands at 16 k-points, spin-polarised): 3.8 min on 16 vCPUs (Intel Xeon).", "r²SCAN+SOC single point with band energies, 2 runs (24 atoms, 32 k-points): 98 min (bands at 16 k-points) and 2.6 h (with a search for the band edges over many further k-points) on 16 vCPUs (Intel Xeon).", "Together these used 125 vCPU-hours."]}}